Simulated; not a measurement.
{"series": "Knocking atoms off bare amorphous HfO₂, then modified (added HF: 6 in the cell, or 5.0 per nm²), along the normal", "what_changes": "the kicked atoms", "about": "These values are gathered from the members' own records, and the series may have further members that aren't given here. A pair of members is compared in the methods that have both. The methods disagree on it if two put it in opposite orders, each by more than any stated margin, and it's otherwise too close to tell if one is within that margin. Signs are counted likewise. A percentage is null where the mean size is within the margin. Agreement between methods doesn't show that they're right.", "quantities": [{"quantity": "the least kick that takes it off, in eV", "methods_and_checks": ["Molecular dynamics in r²SCAN in VASP, on few k-points, with each threshold found to within 3%. Where surfaces are compared, each has one site, chosen for its few bonds to the host, and beside a foreign atom if any is. It needn't be the easiest site. A group's atoms all get the same velocity, and the threshold for a recoil of just one of them could be quite different. A sample was searched again in other functionals. Three thresholds in r²SCAN were checked against electron-beam damage. A threshold's largest part is the energy to free an atom, which was checked by 24 elements' cohesive energies, without zero-point or spin–orbit terms. In r²SCAN those are a mean of 0.36 eV (6%) off, and the differences between elements 0.51 eV (25%), of which 94% have the right sign. The three thresholds meet the marks that were set beforehand, and those differences miss theirs, of 20%. Neither check has a surface of this sort, so it's unchecked."], "members": [{"member": "HfF from atom 84, with 6 bonds to F and O", "note": "HfF₃(OH) leaves. Its own record lists doubts.", "r²SCAN": 11.7}, {"member": "HfF from atom 91, with 6 bonds to F and O", "note": "HfF₂(OH)₂ leaves. Its own record lists doubts.", "r²SCAN": 12.2}, {"member": "HfF₃ from atom 84, with 6 bonds to Hf and O", "note": "HfF₃(OH) leaves. Its own record lists doubts.", "r²SCAN": 14.4}]}, {"quantity": "the frozen removal energy, in eV", "methods_and_checks": ["In VASP, on few k-points. The energy to take the kicked atoms far away with every atom frozen, theirs and the slab's, as single points on the r²SCAN structure. The slab and the free atoms are each neutral, and each the lowest that a few starting spins led to. The other methods start from r²SCAN's electronic states, and only rVV10 has long-range dispersion. Nothing relaxes, so it's more than a desorption energy. It can't be measured."], "members": [{"member": "HfF from atom 84, with 6 bonds to F and O", "note": "Its own record lists doubts.", "r²SCAN": 20.52, "r²SCAN+rVV10": 20.89, "PBEsol": 20.12, "RPBE": 17.82, "HSE06": 20.48}, {"member": "HfF from atom 91, with 6 bonds to F and O", "note": "Its own record lists doubts.", "r²SCAN": 21.59, "r²SCAN+rVV10": 21.93, "PBEsol": 21.13, "RPBE": 18.77, "HSE06": 21.69}, {"member": "HfF₃ from atom 84, with 6 bonds to Hf and O", "note": "Its own record lists doubts.", "r²SCAN": 12.16, "r²SCAN+rVV10": 12.7, "PBEsol": 11.63, "RPBE": 9.14, "HSE06": 11.94}], "agreement": {"margin": 0.1, "all methods": {"on_each_member's_sign": {"agree": 3, "disagree": 0}, "on_each_pair's_order": {"agree": 3, "disagree": 0}}, "r²SCAN+rVV10 against r²SCAN": {"on_each_member's_sign": {"agree": 3, "disagree": 0}, "on_each_pair's_order": {"agree": 3, "disagree": 0}, "mean_difference": 0.417, "mean_absolute_difference_as_percent_of_the_mean_size": 2.3, "mean_absolute_difference_in_changes_between_members_as_percent_of_their_mean_size": 2.1}, "PBEsol against r²SCAN": {"on_each_member's_sign": {"agree": 3, "disagree": 0}, "on_each_pair's_order": {"agree": 3, "disagree": 0}, "mean_difference": -0.463, "mean_absolute_difference_as_percent_of_the_mean_size": 2.6, "mean_absolute_difference_in_changes_between_members_as_percent_of_their_mean_size": 1.4}, "RPBE against r²SCAN": {"on_each_member's_sign": {"agree": 3, "disagree": 0}, "on_each_pair's_order": {"agree": 3, "disagree": 0}, "mean_difference": -2.85, "mean_absolute_difference_as_percent_of_the_mean_size": 15.7, "mean_absolute_difference_in_changes_between_members_as_percent_of_their_mean_size": 3.4}, "HSE06 against r²SCAN": {"on_each_member's_sign": {"agree": 3, "disagree": 0}, "on_each_pair's_order": {"agree": 3, "disagree": 0}, "mean_difference": -0.0533, "mean_absolute_difference_as_percent_of_the_mean_size": 0.7, "mean_absolute_difference_in_changes_between_members_as_percent_of_their_mean_size": 3.4}}}]}